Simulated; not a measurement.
{"title": "The residual resistivity of Al (fcc) with Sn on sites of Al, 12.0 for each 100 of all its sites", "composition, at.%": {"Al": 88.0, "Sn": 12.0}, "the perfect crystal": "Al (fcc), Fm-3m (225)", "series": ["The residual resistivity of Al (fcc) with Sn on sites of Al", "The residual resistivity of Al (fcc) with defects, about 12 for each 100 of all the crystal's sites", "The residual resistivity of metals with Sn on sites of the host, about 12 for each 100 of all the crystal's sites"], "method": "The Kubo–Greenwood formula, summed by our own script on the levels and velocities of plane-wave PAW DFT in VASP 6.6.1, in r²SCAN, PBEsol and LDA, all on structures that PBEsol relaxed at 400 eV on 2×2×2 k-points. Each method has one self-consistent run on each cell, on 8 other inequivalent k-points, at 400 eV, with a Gaussian smearing of 0.1 eV and the PBE PAW datasets Al and Sn. The runs have no spin, and no moments were tried. A periodic cell conducts perfectly by itself, so each one's conductivity, as a mean over directions, was summed with an added scattering rate η of 0.1 to 0.5 eV (a Lorentzian's half width), and fitted to 1/(ρ + aη) + cη. The result is the cells' mean ρ, and the extrapolation is our own. The atoms are at rest, so it leaves out phonons, as well as grain boundaries, surfaces, spin–orbit coupling and localisation beyond the cell.", "structures found by": "Three supercells of different shapes each had 208 Al sites. In each, 25 random Al atoms were replaced by Sn. Each cell was shaken and relaxed on the learned potential PET-MAD, and PBEsol then relaxed its atoms and its cell. The disorder is frozen in, and wasn't annealed. We didn't calculate whether the crystal would hold so much, or would hold it in this form, so a real film may instead have other defects, clusters or a second phase.", "our tests": "We compared about 680 of our results with about 3 defects for each 100 sites, in PBEsol, with the dilute limit by another method and program, which they needn't match exactly. In hosts with ample carriers, about 530 defects with no spin gave a median of 0.99 times that limit, with four fifths between 0.78 and 1.22 times, and all between 0.3 and 2.5. Another 70 weak scatterers, whose limit is under 5 µΩ·cm, gave 0.8 to 2.3 times, and 34 that were run with spin 0.2 to 1.9. In semimetals and other hosts with few carriers, 46 gave 0.1 to 3.3 times. That leaves out the cases that we call unresolved and ten whose guests lay in another place, and no larger amount was compared. The functionals share these errors, so their spread is no bound on them.", "lab check": "This method narrowly passed its lab check on crystals. r²SCAN (or PBEsol, for three with moments) was off by a factor of 1.32 on average, where our limit for passing is 1.35, against the measured residual resistivities of 21 crystals with 2 to 26% of vacancies or solutes. It gave 0.6 to 1.3 times the measured value, but 3.5 times for one nitride whose perfect crystal is unstable. It put in the right order all ten pairs that differ only in amount, and whose measured values differ by over 20%. None had interstitials or exchanged atoms, and none was of NiAl, TiN, Ru, Mo, Rh or Ir.", "results": {"r²SCAN": {"the residual resistivity, in µΩ·cm": 3.9, "the same from each cell alone, µΩ·cm": [4.2, 3.8, 3.7], "the same from η of 0.2 to 0.6 eV, µΩ·cm": 4.2, "the same for the perfect crystal, which should give zero, µΩ·cm": 0.0, "states at the Fermi level, per eV and atom": 0.4, "the perfect crystal's states there": 0.41}, "PBEsol": {"the residual resistivity, in µΩ·cm": 3.5, "the same from each cell alone, µΩ·cm": [3.9, 3.3, 3.3], "the same from η of 0.2 to 0.6 eV, µΩ·cm": 3.7, "the same for the perfect crystal, which should give zero, µΩ·cm": 0.1, "states at the Fermi level, per eV and atom": 0.43, "the perfect crystal's states there": 0.43}, "LDA": {"the residual resistivity, in µΩ·cm": 3.5, "the same from each cell alone, µΩ·cm": [3.9, 3.3, 3.3], "the same from η of 0.2 to 0.6 eV, µΩ·cm": 3.7, "the same for the perfect crystal, which should give zero, µΩ·cm": 0.1, "states at the Fermi level, per eV and atom": 0.43, "the perfect crystal's states there": 0.42}}, "the methods' range, as % of their mean": 11, "the resistivity over the number of defects for each 100 of all the sites, µΩ·cm": {"r²SCAN": 0.32, "PBEsol": 0.29, "LDA": 0.29}, "each element's rough share of the states at the Fermi level within the atoms' spheres, in r²SCAN, %": {"Al": 69, "Sn": 31}, "the relaxed cells, in PBEsol": {"density, g/cm³": 3.58, "the perfect crystal's density, g/cm³": 2.76, "swelling over the perfect crystal with as many sites, % by volume (unsure by 0.5 points or more)": 8.7, "the largest principal strain of any cell against the perfect crystal, at equal volumes, % (unsure by up to 2 points)": 0.6, "rms move of the atoms from their sites, Å": 0.12, "shortest and typical distance from an atom of the first element to the nearest of the second, Å": {"Sn–Sn": [3.0, 3.13], "Sn–Al": [2.85, 2.91], "Al–Al": [2.71, 2.79]}}, "the first cell": {"vectors, Å": [[4.099, -10.283, 10.308], [4.18, -8.252, -12.428], [14.495, 6.186, -0.044]], "atoms, Å": [["Al", 18.6, -4.15, -10.42], ["Al", 18.54, -6.27, -8.36], ["Al", 18.55, -8.29, -6.31], ["Al", 16.43, -12.16, -4.18], ["Al", 18.57, -10.16, -4.23], ["Al", 20.7, -8.23, -4.17], ["Al", 18.58, -12.25, -2.32], ["Al", 12.4, -6.28, -10.35], ["Al", 14.61, -4.24, -10.27], ["Al", 16.53, -2.09, -10.28], ["Al", 10.4, -10.35, -8.3], ["Al", 12.47, -8.27, -8.29], ["Al", 14.6, -6.27, -8.24], ["Al", 16.61, -4.17, -8.3], ["Al", 10.4, -12.37, -6.26], ["Al", 12.44, -10.29, -6.3], ["Al", 14.49, -8.28, -6.27], ["Al", 16.57, -6.23, -6.23], ["Al", 18.48, -4.16, -6.21], ["Al", 10.4, -14.38, -4.19], ["Al", 12.42, -12.29, -4.25], ["Al", 14.42, -10.24, -4.22], ["Al", 16.5, -8.26, -4.28], ["Al", 18.6, -6.22, -4.21], ["Al", 10.25, -16.46, -2.2], ["Al", 12.45, -14.33, -2.22], ["Al", 14.36, -12.22, -2.2], ["Al", 16.53, -10.14, -2.21], ["Al", 18.63, -8.23, -2.1], ["Al", 18.66, -10.19, -0.03], ["Al", 20.71, -8.15, 0.01], ["Al", 6.15, -8.23, -10.43], ["Al", 10.26, -4.08, -10.41], ["Al", 8.45, -8.34, -8.26], ["Al", 10.43, -6.28, -8.25], ["Al", 14.62, -2.04, -8.26], ["Al", 16.58, -0.02, -8.39], ["Al", 8.49, -10.34, -6.16], ["Al", 10.44, -8.28, -6.26], ["Al", 12.47, -6.28, -6.21], ["Al", 14.64, -4.14, -6.22], ["Al", 16.6, -2.04, -6.24], ["Al", 8.4, -12.41, -4.2], ["Al", 10.48, -10.28, -4.22], ["Al", 12.44, -8.25, -4.19], ["Al", 14.47, -6.22, -4.26], ["Al", 16.53, -4.1, -4.2], ["Al", 8.28, -14.28, -2.17], ["Al", 10.46, -12.31, -2.21], ["Al", 12.39, -10.25, -2.11], ["Al", 14.43, -8.3, -2.13], ["Al", 18.67, -4.15, -2.14], ["Al", 8.29, -16.53, 0.05], ["Al", 12.45, -12.26, -0.08], ["Al", 14.39, -10.19, -0.04], ["Al", 16.53, -8.29, -0.02], ["Al", 18.66, -6.13, -0.01], ["Al", 14.36, -12.35, 2.0], ["Al", 16.64, -10.22, 2.03], ["Al", 18.58, -8.17, 1.92], ["Al", 4.04, -8.25, -8.31], ["Al", 6.2, -6.21, -8.2], ["Al", 8.35, -4.1, -8.2], ["Al", 8.43, -6.18, -6.33], ["Al", 10.37, -4.14, -6.21], ["Al", 12.57, -2.08, -6.23], ["Al", 14.53, -0.04, -6.29], ["Al", 6.15, -10.35, -4.07], ["Al", 8.48, -8.23, -4.18], ["Al", 10.41, -6.25, -4.27], ["Al", 12.55, -4.16, -4.29], ["Al", 14.56, -2.08, -4.22], ["Al", 16.56, -0.06, -4.15], ["Al", 6.14, -12.43, -2.07], ["Al", 10.47, -8.17, -2.08], ["Al", 12.55, -6.25, -2.12], ["Al", 14.42, -4.1, -2.13], ["Al", 16.45, -2.14, -2.13], ["Al", 8.21, -12.32, 0.03], ["Al", 10.4, -10.28, -0.01], ["Al", 12.39, -8.2, -0.01], ["Al", 14.42, -6.19, 0.02], ["Al", 16.44, -4.12, 0.03], ["Al", 8.25, -14.39, 2.03], ["Al", 10.35, -12.27, 2.04], ["Al", 12.37, -10.26, 1.97], ["Al", 14.49, -8.19, 1.94], ["Al", 16.55, -6.18, 1.93], ["Al", 18.63, -4.14, 2.05], ["Al", 16.66, -8.17, 4.04], ["Al", 18.55, -6.13, 3.99], ["Al", 4.08, -6.22, -6.26], ["Al", 6.17, -4.05, -6.31], ["Al", 8.23, -2.07, -6.25], ["Al", 4.02, -8.31, -4.05], ["Al", 8.32, -4.1, -4.36], ["Al", 10.5, -2.17, -4.28], ["Al", 12.68, 0.02, -4.23], ["Al", 14.54, 2.08, -4.13], ["Al", 6.19, -8.23, -2.07], ["Al", 8.33, -6.35, -1.99], ["Al", 12.59, -2.06, -2.19], ["Al", 14.56, -0.01, -2.12], ["Al", 6.2, -10.32, 0.02], ["Al", 8.27, -8.22, 0.08], ["Al", 10.37, -6.24, 0.07], ["Al", 12.52, -4.17, 0.02], ["Al", 14.47, -2.05, -0.03], ["Al", 16.47, 0.01, -0.06], ["Al", 6.2, -12.28, 2.01], ["Al", 8.28, -10.28, 1.99], ["Al", 10.32, -8.23, 2.04], ["Al", 12.4, -6.15, 2.04], ["Al", 14.45, -4.09, 2.04], ["Al", 16.46, -2.02, 2.04], ["Al", 8.27, -12.26, 4.02], ["Al", 10.32, -10.29, 3.98], ["Al", 12.39, -8.18, 3.94], ["Al", 14.56, -6.2, 3.92], ["Al", 16.54, -4.09, 3.9], ["Al", 14.54, -8.11, 6.02], ["Al", 16.6, -6.24, 6.12], ["Al", 4.1, -4.04, -4.15], ["Al", 6.1, -1.99, -4.29], ["Al", 12.3, -10.21, 5.98], ["Al", 3.98, -6.2, -2.09], ["Al", 12.61, 2.08, -2.14], ["Al", 14.62, 4.1, -2.11], ["Al", 6.24, -6.22, 0.09], ["Al", 8.28, -4.23, 0.15], ["Al", 12.58, 0.08, -0.01], ["Al", 14.57, 2.05, -0.05], ["Al", 6.23, -8.25, 2.09], ["Al", 8.26, -6.2, 2.09], ["Al", 10.34, -4.18, 2.08], ["Al", 12.5, -2.02, 2.09], ["Al", 14.48, 0.01, 2.03], ["Al", 6.24, -10.3, 4.03], ["Al", 8.21, -8.25, 4.02], ["Al", 10.27, -6.13, 4.02], ["Al", 12.35, -4.04, 4.0], ["Al", 14.48, -1.95, 4.04], ["Al", 16.56, 0.0, 4.01], ["Al", 6.19, -12.33, 6.21], ["Al", 8.12, -10.35, 6.15], ["Al", 16.57, -1.81, 6.14], ["Al", 12.35, -8.38, 8.24], ["Al", 14.56, -6.3, 8.16], ["Al", 16.59, -4.08, 8.19], ["Al", 2.09, -4.13, -2.08], ["Al", 4.04, -2.04, -2.06], ["Al", 6.04, -0.04, -2.03], ["Al", 4.03, -4.15, 0.08], ["Al", 6.19, -2.01, 0.1], ["Al", 8.17, 0.06, 0.09], ["Al", 10.37, 1.91, 0.07], ["Al", 4.13, -6.12, 2.08], ["Al", 6.2, -4.13, 2.05], ["Al", 8.23, -2.09, 2.12], ["Al", 10.33, 0.05, 2.15], ["Al", 12.42, 1.97, 2.1], ["Al", 4.12, -8.15, 4.0], ["Al", 6.23, -6.18, 4.08], ["Al", 8.24, -4.11, 4.08], ["Al", 10.32, -2.06, 4.05], ["Al", 12.38, -0.04, 4.11], ["Al", 6.3, -8.16, 6.15], ["Al", 8.2, -6.06, 6.15], ["Al", 10.25, -4.02, 6.11], ["Al", 12.3, -2.02, 6.12], ["Al", 6.21, -10.27, 8.26], ["Al", 8.13, -8.21, 8.33], ["Al", 10.18, -6.05, 8.23], ["Al", 2.07, -2.1, 0.04], ["Al", 4.08, -0.09, -0.03], ["Al", 6.15, 2.01, -0.11], ["Al", 2.02, -4.23, 2.01], ["Al", 4.21, -2.06, 2.0], ["Al", 6.27, -0.08, 2.12], ["Al", 4.26, -4.16, 4.08], ["Al", 4.26, -6.22, 6.13], ["Al", 4.17, -8.1, 8.21], ["Al", 0.12, -0.03, -0.05], ["Sn", 16.59, -14.47, -2.22], ["Sn", 20.78, -10.31, -2.09], ["Sn", 16.54, -12.18, -0.11], ["Sn", 8.35, -6.29, -10.37], ["Sn", 6.24, -10.37, -8.48], ["Sn", 12.46, -4.18, -8.27], ["Sn", 6.25, -12.43, -6.2], ["Sn", 16.52, -6.19, -2.1], ["Sn", 10.32, -14.34, -0.06], ["Sn", 6.23, -8.37, -6.2], ["Sn", 8.31, -10.29, -2.1], ["Sn", 14.53, -10.29, 4.07], ["Sn", 6.24, -6.16, -4.18], ["Sn", 10.42, -4.27, -2.16], ["Sn", 18.6, -4.01, 6.06], ["Sn", 20.65, -8.2, 4.03], ["Sn", 6.13, -4.13, -1.94], ["Sn", 8.21, -1.96, -2.21], ["Sn", 10.51, 0.09, -2.27], ["Sn", 4.07, -8.25, 0.01], ["Sn", 10.43, -2.02, 0.11], ["Sn", 10.16, -8.26, 6.18], ["Sn", 12.37, -6.11, 6.18], ["Sn", 14.58, -4.0, 6.11], ["Sn", 12.39, 4.14, -0.02]]}, "run_times": ["relaxations with the learned potential PET-MAD, and not DFT, 4 runs (208 atoms): 36 to 49 s each on 4 vCPUs (AMD EPYC).", "PBEsol relaxation, in VASP, 4 runs (208 atoms): 243 to 578 s each on 32 vCPUs (AMD EPYC, Intel Xeon).", "r²SCAN single point with optical matrix elements, in VASP, 6 runs (208 atoms): 614 to 3,462 s each on 32 vCPUs (AMD EPYC, Intel Xeon).", "PBEsol single point with optical matrix elements, in VASP, 6 runs (208 atoms): 307 to 915 s each on 32 vCPUs (AMD EPYC, Intel Xeon).", "LDA single point with optical matrix elements, in VASP, 6 runs (208 atoms): 200 to 1,068 s each on 32 vCPUs (AMD EPYC)."]}